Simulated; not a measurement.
{"formula": "BiIn3Te4", "space_group": "Immm", "property": "electric field gradients and quadrupole couplings", "method": {"name": "r²SCAN+rVV10", "program": "dft", "known_error": "In our tests on 74 crystals, 83 quadrupole couplings of various elements lay typically 10% from the measured ones, and within 25% four times in five, though small ones can be far off."}, "notes": ["The gradients are for atoms at rest. Vzz is the tensor's principal value of largest size. A coupling is the size of eQVzz/h, for the isotope's tabulated quadrupole moment Q (Stone, IAEA, INDC(NDS)-0833, 2021, and for Bi arXiv:2503.19488). A site's number counts its element's sites in the structure's order. The gradients are calculated with harder PAW data than usual, which can change the gradients at elements other than Bi by about a tenth.", "Spin–orbit coupling is left out, which can move the gradients at and beside Bi, In and Te. In our tests it moved some heavy elements' by next to nothing, and Bi's in Bi₂Se₃ by over half."], "caution": "Some of these results are doubtful; see the notes after them.", "values": {"sites": {"Bi": {"Vzz_1e21_V_per_m2": 13.5, "asymmetry": 0.11, "Vzz_axis": "along c (towards a neighbouring Te)", "isotope": "209Bi", "quadrupole_coupling_size_MHz": 137, "highest_NQR_line_MHz": 22.9}, "In1": {"Vzz_1e21_V_per_m2": null}, "In2": {"Vzz_1e21_V_per_m2": 0.8, "asymmetry": 0.04, "isotope": "115In", "quadrupole_coupling_size_MHz": 14.9, "highest_NQR_line_MHz": 2.48}, "Te1": {"Vzz_1e21_V_per_m2": 13.7, "asymmetry": 0.27}, "Te2": {"Vzz_1e21_V_per_m2": 11.7, "asymmetry": 0.17}, "Te3": {"Vzz_1e21_V_per_m2": 5.98, "asymmetry": 0.59}}}, "structure": {"cell": {"a": 6.269, "b": 6.312, "c": 12.525}, "sites": [["Bi", "2a", 0, 0, 0], ["In", "2c", 0.5, 0.5, 0], ["In", "4j", 0.5, 0, 0.2508], ["Te", "2b", 0, 0.5, 0.5], ["Te", "2d", 0.5, 0, 0.5], ["Te", "4i", 0, 0, 0.2506]], "relaxed_in": "r²SCAN+rVV10", "starting_structure": "a calculated one from the Alexandria database"}, "ground_state": {"method": "r²SCAN+rVV10", "program": "dft", "energy_above_hull_meV_per_atom": 66, "magnetic_order": "none"}, "notes_on_the_results": {"notes": ["In 10²¹ V/m², Vzz comes out as −0.83 (asymmetry 0.62) at In1. That isn't given as a value, since it changes much with the k-points.", "At Bi, a coarser mesh of k-points changes the gradient by 20%.", "By Löwdin's projections, Bi's p orbital along the axis of Vzz holds 0.87 electrons, and the two across it 0.93 each on average. These counts move charge from anions to cations, so they compare only between sites with like neighbours, and to about 0.03 electron. In our tests an imbalance of under 0.2 electron followed the gradient poorly.", "At In2, Te1, Te2 and Te3, a coarser mesh of k-points may change the gradient by up to a quarter, or by 0.04 × 10²¹ V/m² where it is small.", "The remaining notes are on the crystal's structure and ground state.", "The crystal's structure is within 0.1 Å of space group I4/mmm.", "The crystal's relaxation began in space group Pmn2_1 with 16 atoms in the primitive cell, and ended within 0.03 Å of the higher symmetry of space group Immm."]}, "run_times": {"this_property": ["r²SCAN+rVV10 single point with electric field gradients, 2 runs (8 atoms, 800 eV cutoff): 48 s (768 k-points) and 81 s (1,600 k-points) on 16 vCPUs (AMD EPYC).", "r²SCAN+rVV10 single point (8 atoms, 360 k-points): 16 s on 16 vCPUs (AMD EPYC).", "Together these used 39 vCPU-minutes."]}}